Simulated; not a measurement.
{"formula": "Fr3NpF7", "space_group": "Cm", "property": "relaxed structure and formation energy", "method": {"name": "r²SCAN", "program": "dft", "known_error": "On compounds of Pa to Cm in our tests, with or without rVV10, it missed over 50 measured formation enthalpies by 0.07 to 0.08 eV per atom and 147 volumes by 2.2% on average."}, "notes": ["DFT took every step of the relaxation. No distortion of lower symmetry was looked for, except any that an order of spins or orbitals brings, so the crystal may be unstable against one.", "The values with spin–orbit coupling rest on a further run, with no atom moved and the spins started along c. All the others leave it out. With Pa to Cm we haven't tested the coupling's effect on the formation energy against measurement, and it can differ much between functionals and between programs.", "The hull is built from a list of measured and predicted phases of these elements, in the same method. Most of those were relaxed by a learned potential and then loosely by DFT, which in a few left the potential's cell as it was.", "A label such as Fr1 counts that element's sites, in the structure's order.", "The formation energy is relative to bcc Fr (a calculated form, as the solid has never been made), α-Np and F₂ molecules.", "Our list of phases has no other structure of this formula, so none was compared.", "Nearly all the compounds of Fr from which the hull is built are copies of like elements' compounds, so a missing competing phase is likelier than usual.", "A partly filled 5f shell has several states in r²SCAN, and a calculation can end in one that is up to 0.1 eV per atom above the lowest, with another gap and another ranking of the magnetic orders.", "The moments on neptunium are the spins alone, without the orbital moment, which opposes the spin and is usually as large or larger. The real moments on neptunium, and their order, may be quite different, or they may vanish.", "Francium and neptunium have no stable isotopes, so this crystal is radioactive.", "Its gap is called direct or indirect in the zone of the magnetic cell, which is twice as large as the crystal's primitive cell and folds its bands. r²SCAN puts the filled 5f levels of neptunium too high and the empty ones too low, so the real gap may be much wider than r²SCAN's, as it was by 1.5 to 2 eV in our tests of three dioxides.", "With spin–orbit coupling a gap in r²SCAN is usually too narrow, so it needn't be nearer the real one than the gap without.", "r²SCAN can choose the wrong magnetic order, or give one to a crystal that really has none."], "values": {"formation_energy_eV_per_atom": -3.447, "energy_above_hull_meV_per_atom": 0, "band_gap_eV": 1.97, "gap_is_direct": true, "least_direct_gap_eV": 1.97, "density_g_per_cm3": 6.1, "volume_Å3_per_atom": 25.73, "magnetic_order": "antiferromagnetic", "kind_of_order_is_decided_in_this_method": true, "net_moment_μB_per_formula_unit": 0.0, "formation_energy_with_spin_orbit_eV_per_atom": -3.448, "band_gap_with_spin_orbit_eV": 1.81, "dimensions_of_bonding": 3, "is_polar": true, "nearest_neighbours_Å": {"Np–F": 2.21, "Fr–F": 2.97}, "neighbours": {"Fr1": "7 F at 2.99 to 3.32 Å", "Fr2": "7 F at 2.97 to 3.25 Å", "Np": "7 F at 2.21 to 2.31 Å", "F1, F2, F3, F4 and F5": "1 Np at 2.21 to 2.31 Å and 3 Fr at 2.97 to 3.32 Å"}, "lowest_mixture_of_other_formulas": [{"formula": "Fr2NpF6", "space_group": "P-3m1", "share_of_atoms": 0.818, "formation_energy_eV_per_atom": -3.587, "structure_is_by_analogy": true}, {"formula": "FrF", "space_group": "Fm-3m", "share_of_atoms": 0.182, "formation_energy_eV_per_atom": -2.761, "structure_is_by_analogy": true}], "energy_above_that_mixture_meV_per_atom": -11}, "structure": {"cell": {"a": 9.614, "b": 9.13, "c": 7.786, "beta": 124.07}, "sites": [["Fr", "2a", 0, 0, 0], ["Fr", "4b", 0.0017, 0.2596, 0.4972], ["Np", "2a", 0.5429, 0, 0.0278], ["F", "2a", 0.3792, 0, 0.1447], ["F", "2a", 0.6317, 0, 0.8171], ["F", "2a", 0.8333, 0, 0.2298], ["F", "4b", 0.1294, 0.2972, 0.2233], ["F", "4b", 0.3762, 0.1669, 0.7977]], "relaxed_in": "r²SCAN", "before_relaxation": {"source": "a guess, made by putting other elements into another crystal's structure, with its cell estimated from like compounds, by learned potentials and a fit to DFT's volumes", "space_group": "Cm", "cell": {"a": 9.601, "b": 9.168, "c": 7.762, "beta": 124.57}, "sites": [["Fr", "2a", 0, 0, 0], ["Fr", "4b", 0.0001, 0.263, 0.4977], ["Np", "2a", 0.5459, 0, 0.0317], ["F", "2a", 0.3791, 0, 0.1529], ["F", "2a", 0.6333, 0, 0.8123], ["F", "2a", 0.8393, 0, 0.2389], ["F", "4b", 0.1294, 0.2906, 0.2272], ["F", "4b", 0.3752, 0.1714, 0.7943]]}}, "notes_on_the_results": {"notes": ["The relaxed crystal is itself among the listed phases, one built by analogy with a form of Cs₃NpF₇."]}, "run_times": {"relaxation_and_ground_state": ["r²SCAN single point, 8 runs: from 41 s (11 atoms, 32 k-points, spin-polarised, light settings) to 84 s (11 atoms, 32 k-points, spin-polarised) on 4 vCPUs (Intel Xeon), summing to 7.9 min.", "r²SCAN single point, 13 runs (spin-polarised): from 27 s (22 atoms, 24 k-points, light settings) to 12 min (22 atoms, 72 k-points) on 16 vCPUs (Intel Xeon), summing to 33 min.", "r²SCAN relaxation, 2 runs (spin-polarised, 7 steps): 2.1 min (11 atoms, 32 k-points) and 15 min (22 atoms, 72 k-points) on 16 vCPUs (Intel Xeon).", "r²SCAN single point with band energies, 3 runs (22 atoms, spin-polarised): from 3.3 min (12 k-points, bands at 14 k-points) to 26 min (72 k-points, bands at 88 k-points) on 16 vCPUs (Intel Xeon), summing to 47 min.", "r²SCAN+SOC single point with band energies, 2 runs (22 atoms, 12 k-points): 8.3 min (bands at 14 k-points) and 98 min (with a search for the band edges over many further k-points) on 16 vCPUs (Intel Xeon).", "Together these used 55 vCPU-hours."]}}